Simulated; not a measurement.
{"formula": "BaCdGeS4", "space_group": "Fdd2", "property": "refractive index and optical absorption", "method": {"name": "r²SCAN+rVV10 by independent particles, moved to HSE06's gap, without excitons, local fields, phonons or spin–orbit coupling", "program": "dft", "known_error": "In our tests on 54 crystals with direct gaps over 1.2 eV, it missed the refractive index measured below the gap by 3% on average, while Abbe numbers were about a quarter too high, and absorption near the edge was often only half the measured."}, "notes": ["The onsets share the error of HSE06's gap. In our tests on 150 semiconductors to which it gave 1 to 4 eV, HSE06 missed the measured gap by 0.3 eV on average, and was up to about 1 eV too narrow in ionic ones.", "The remaining notes are on the crystal's structure and ground state.", "The gap in r²SCAN+rVV10 is typically 20 to 30% too narrow, by our tests."], "structure": {"cell": {"a": 21.247, "b": 21.713, "c": 12.798}, "sites": [["Ba", "8a", 0, 0, 0], ["Ba", "8a", 0, 0, 0.4887], ["Ba", "16b", 0.0035, 0.2483, 0.9942], ["Cd", "16b", 0.0761, 0.3747, 0.2798], ["Cd", "16b", 0.1123, 0.3762, 0.7503], ["Ge", "16b", 0.0664, 0.1253, 0.2067], ["Ge", "16b", 0.1108, 0.1251, 0.7493], ["S", "16b", 0.0257, 0.3748, 0.6223], ["S", "16b", 0.0349, 0.1235, 0.8661], ["S", "16b", 0.0418, 0.1267, 0.3738], ["S", "16b", 0.0498, 0.3753, 0.0922], ["S", "16b", 0.1143, 0.0443, 0.6422], ["S", "16b", 0.1139, 0.207, 0.6445], ["S", "16b", 0.1175, 0.0432, 0.1462], ["S", "16b", 0.1177, 0.2065, 0.144]], "relaxed_in": "r²SCAN+rVV10", "starting_structure": "a calculated one from the Materials Project"}, "values": {"refractive_index_at_long_wavelengths": 2.21, "electronic_permittivity": 4.88, "refractive_index_at_589_nm": 2.3, "refractive_index_at_589_nm_by_polarisation": {"along a": 2.29, "along b": 2.23, "along c": 2.37}, "birefringence_at_long_wavelengths": 0.113, "birefringence_at_589_nm": 0.133, "abbe_number": 19, "onset_of_direct_absorption_at_1_per_μm_eV": 4.0, "onset_above_band_gap_eV": 0.22, "onset_of_direct_absorption_at_10_per_μm_eV": 4.24, "direct_absorption_at_589_nm_per_μm": 0, "efficiency_of_an_ideal_solar_cell_0.5_μm_thick_by_direct_absorption_percent": 0.1}, "ground_state": {"method": "r²SCAN+rVV10", "program": "dft", "energy_above_hull_meV_per_atom": 0, "magnetic_order": "none"}, "notes_on_the_results": {"notes": ["Every transition is moved up by 0.75 eV, which makes the least direct gap 3.79 eV, as in HSE06. That is also its band gap.", "The transition across r²SCAN+rVV10's least direct gap, at Γ, is forbidden or nearly so: its Kane energy 2|p|²/m is under 0.01 eV. The first transition at that point whose mean Kane energy is 1 eV or more lies 0.27 eV higher.", "Some polarisation reaches 1 per μm at 3.94 eV, and at 4.06 eV all of them do, a spread of 0.12 eV. By axis, it is first reached at 4.06 eV along a, 3.94 eV along b and 4.04 eV along c.", "Up to 11 eV, the mean ε₂, smoothed by 0.1 eV, has a peak of 8.8 at 7.1 eV."]}, "run_times": {"this_property": ["HSE06 single point with band energies (56 atoms, 4 k-points, bands at 4 k-points): 2.5 min on 32 vCPUs (AMD EPYC).", "r²SCAN+rVV10 single point with independent-particle optics (56 atoms, 16 k-points, 8-point k-mesh for the optics, 576 bands, k·p interpolation between the k-points): 6.0 min on 16 vCPUs (Intel Xeon).", "r²SCAN+rVV10 single point with independent-particle optics (56 atoms, 16 k-points, 1 k-point for the optics, 154 empty bands): 81 s on 16 vCPUs (AMD EPYC).", "Together these used 3.3 vCPU-hours."]}}